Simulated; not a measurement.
{"formula": "GeVO2", "space_group": "C2/m", "property": "magnetic ground state among collinear orders", "method": {"name": "r²SCAN+U (U = 1 eV on V)", "program": "dft", "known_error": "On oxides and halides with a U in our tests, it told rightly whether a magnet has a net moment or is an antiferromagnet in 158 of 184, missed measured ordered moments by 0.3 μB on average, and gave an order to 10 of 11 that really have none. Its competing phases and elements may have used one too. Put on one zero, their energies agreed within 0.13 meV per atom in nine of ten, but about one magnetic run in fifty ended in another state."}, "notes": ["The moments are spins alone, and a site's is that within a sphere whose radius is about 0.4 of its atom's shortest bond.", "With a U, an order of the d orbitals can distort a crystal far more than it really does."], "caution": "Some of these results are doubtful; see the notes after them.", "values": {"magnetic_order": "antiferromagnetic", "kind_of_order_is_decided_in_this_method": true, "net_moment_μB_per_formula_unit": 0.0, "site_moments_μB": {"V": [1.48, -1.48]}, "list_of_orders": [{"order": "spins opposed in 2/3 of the V–V pairs at 2.97 Å, 2/3 at 5.14 Å and half at 6.59 Å", "energy_meV_per_magnetic_atom": -23}, {"order": "spins opposed in 2/3 of the V–V pairs at 2.97 Å, 2/3 at 5.14 Å and 2/3 at 6.59 Å", "energy_meV_per_magnetic_atom": -23}, {"order": "the ground state's order (spins opposed in 2/3 of the V–V pairs at 2.97 Å, 2/3 at 5.14 Å and 1/3 at 6.59 Å)", "energy_meV_per_magnetic_atom": -22}, {"order": "spins opposed in 2/3 of the V–V pairs at 2.97 Å, 1/3 at 5.14 Å and half at 6.59 Å", "energy_meV_per_magnetic_atom": -18.0}, {"order": "parallel spins", "energy_meV_per_magnetic_atom": 0}]}, "structure": {"cell": {"a": 5.191, "b": 2.938, "c": 6.555, "beta": 104.27}, "sites": [["Ge", "2a", 0, 0, 0], ["V", "2d", 0, 0.5, 0.5], ["O", "4i", 0.108, 0, 0.333]], "relaxed_in": "r²SCAN+U (U = 1 eV on V)", "starting_structure": "a calculated one from the Alexandria database"}, "ground_state": {"method": "r²SCAN+U", "program": "dft", "energy_above_hull_meV_per_atom": 180}, "notes_on_the_results": {"notes": ["By their coarse meshes of k-points, the list's energies can be several meV off.", "The crystal's relaxation began in space group R-3m with 4 atoms in the primitive cell, and didn't keep that symmetry.", "Spins are parallel out to 2.94 Å, and opposed in all of the V–V pairs at 2.98 Å.", "This is the lowest state found from ten collinear starts. The list's distances and energies, per V, are from rougher runs with fewer k-points, on the structure relaxed from parallel spins. With the two compared states relaxed and with the full k-points, this state lies 46 meV per V below parallel spins. The order that is lowest in the list has no final run to set against this one, so the pattern of the opposed spins is in doubt. The list leaves out further states, from −18.0 up.", "This order ends lower than in the list, after a relaxation that strains the crystal by up to 1.4%.", "The electrons with a U may settle in several states, and this is the lowest that a search found in this cell. The orbitals with a U have less symmetry than the starting structure, and the atoms were free to follow.", "The crystal comes out as a metal with its U, which suits insulators: a U favours moments, and an order of charges or orbitals that would open a gap can be missed."]}}